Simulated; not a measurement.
{"formula": "BiCuO2", "space_group": "P2_1/m", "property": "point defect", "of": {"defect": "interstitial H"}, "method": {"name": "DD-RSH-CAM supercell at one k-point, with the atoms held where r²SCAN+rVV10 left them after a search in PBEsol, and corrected for its size", "program": "VASP 6.6.1, with our DFT code for the band gap and the permittivities, and pydefect 0.10.1 for the correction", "known_error": "Hydrogen's levels were 0.13 eV from measured ones on average in eight semiconductors."}, "notes": ["Charges from +1 to −1 were calculated, in a supercell of 64 atoms whose images lie 9.7 Å apart. There, at one mean-value k-point, away from Γ, VASP relaxed 13 defect structures with PBEsol, and then, with r²SCAN+rVV10, the best at each charge that the defect held. A relaxation stops, often at its first step in the second functional, once it is predicted to gain under 4 meV more in the first or 8 meV in the second, and that gain is counted. One that runs out of steps may have up to 50 meV left. The size correction (after Kumagai and Oba) uses a static permittivity of 7 to 37 by axis.", "Only its likeliest places were calculated, so a lower one may have been missed. Only the nearest neighbours are listed, so longer bonds may be left out.", "The remaining notes are on the crystal's structure and ground state.", "r²SCAN binds monovalent Cu in oxides too weakly against divalent Cu and the metal, by about 0.1 eV for each Cu atom in our test against measurement. So it makes Cu₂O unstable against CuO and Cu, though the real one is stable.", "r²SCAN+rVV10 puts Cu's and Ag's filled d levels too high, so such a compound's gap is typically 0.8 to 1.5 eV too narrow, and can close."], "caution": "The crystal's structure or ground state is in some doubt; see the notes after the results.", "values": {"host_band_gap_eV": 2.48, "stable_charges": [1, -1], "transition_levels": [{"charges": "+1/-1", "above_valence_band_eV": 2.29, "below_conduction_band_eV": 0.18}]}, "structure": {"cell": {"a": 6.019, "b": 3.559, "c": 6.624, "beta": 117.71}, "sites": [["Bi", "2e", 0.0864, 0.25, 0.2723], ["Cu", "2e", 0.4667, 0.25, 0.8393], ["O", "2e", 0.1248, 0.25, 0.6964], ["O", "2e", 0.7994, 0.25, 0.9205]], "relaxed_in": "r²SCAN+rVV10", "starting_structure": "a calculated one from the Materials Project"}, "ground_state": {"method": "r²SCAN+rVV10", "program": "our DFT code", "energy_above_hull_meV_per_atom": 63, "magnetic_order": "none"}, "notes_on_the_results": {"notes": ["VASP then ran DD-RSH-CAM on three of the defect's structures and on the perfect cell, with the atoms held. Those are the states that were stable in r²SCAN or might become so, and the hybrid hasn't tested any other charge. The valence-band top is the perfect cell's highest level, moved by r²SCAN's step from its k-point to the true top, and the gap of 2.5 eV is DD-RSH-CAM's by our DFT code. These values leave out spin–orbit coupling, which narrows the ground state's gap by 0.07 eV. DD-RSH-CAM's share of exact exchange falls from 100% at short range to 15% at long range, which is the inverse of the crystal's electronic permittivity, and is half way between at 0.4 Å. In our tests DD-RSH-CAM gives Cu₂O its measured gap, but makes those of CuCl, CuBr and CuI 0.5 to 0.8 eV too wide.", "As the Fermi level rises through the gap, the defect's charge goes from +1 to −1. (+1/−1) lies 2.29 eV above the valence-band top and 0.18 eV below the conduction-band bottom. It takes more than one electron at once (negative U), and there the charge 0 lies 0.13 eV higher.", "Counting from the valence-band top, the study from r²SCAN+rVV10's energies, in HSE06's gap of 1.8 eV, has (+1/−1) at 1.57 eV. That puts (+1/−1) 0.26 eV below HSE06's conduction-band bottom.", "At a charge of +1, it has 1 O at 1.00 Å. At a charge of −1, it has 2 Cu at 1.74 to 1.87 Å.", "The remaining notes are on the crystal's structure and ground state.", "Learned potentials relaxed some other structures of this formula and put them higher, and DFT didn't calculate them, so one may still be lower."]}, "run_times": {"this_property": ["Our DFT code, r²SCAN DFPT permittivity and Born charges with their ground state (8 atoms, 180 k-points, further k-points of its own for the field's response): 20 s on 16 vCPUs (AMD EPYC).", "Our DFT code, RPA@r²SCAN dielectric matrix at one q-point with its ground state (8 atoms, 9 k-points, 1,127 empty bands, 150 eV screening cutoff): 19 s on 16 vCPUs (AMD EPYC).", "Our DFT code, DD-RSH-CAM single point (8 atoms, 128 k-points): 43 s on 16 vCPUs (AMD EPYC).", "Our DFT code, DD-RSH-CAM's screened stand-in single point with band energies (8 atoms, 128 k-points, bands at 2 k-points): 81 s on 16 vCPUs (AMD EPYC).", "Our DFT code, r²SCAN single point, 2 runs (8 atoms): 7 s (80 k-points) and 12 s (288 k-points) on 4 vCPUs (AMD EPYC).", "Our DFT code, r²SCAN single point with band energies, 3 runs (8 atoms, 80 k-points): from 9 s (bands at 42 k-points) to 17 s (bands at 153 k-points) on 4 vCPUs (AMD EPYC), summing to 35 s.", "Our DFT code, HSE06 single point with band energies (8 atoms, 128 k-points, bands at 2 k-points): 60 s on 16 vCPUs (AMD EPYC).", "Our DFT code, r²SCAN single point with band energies (8 atoms, 150 k-points, bands at 4 k-points): 9 s on 4 vCPUs (AMD EPYC).", "Our DFT code, r²SCAN DFPT Γ-point phonons, permittivity and Born charges with their ground state (8 atoms, 180 k-points, further k-points of its own for the field's response): 44 s on 16 vCPUs (AMD EPYC).", "pydefect, finite-size charge corrections, 15 runs: 2 to 3 s each on 4 vCPUs (AMD EPYC), summing to 34 s.", "Its runs, timed or not, include those on the perfect crystal, and the semilocal search for the defect's structures."]}}